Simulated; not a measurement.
{"formula": "C12H8O3", "space_group": "P-1", "property": "refractive index and optical absorption", "method": {"name": "r²SCAN+rVV10 by independent particles, moved to HSE06's gap, without excitons, local fields, phonons or spin–orbit coupling", "program": "dft", "known_error": "In our tests on three crystals of molecules or rare-gas atoms the refractive index was 6 to 9% too high, partly because their relaxed cells are denser than the measured ones."}, "notes": ["Local fields, which are strong in a molecule or a molecular ion, would lower the index most along its bonds, and can halve the birefringence, though they hardly changed a carbonate's.", "The onsets rest on HSE06's gap, which is too narrow in such crystals, and leave out excitons, which lower a real edge and so take back much of that error, or reverse it. In our two tests, that gap lay 0.3 and 0.4 eV above the measured edge of absorption.", "Coordinates of k are in the reciprocal axes of the conventional cell.", "The remaining notes are on the crystal's structure and ground state.", "In a crystal of molecules, the gap in r²SCAN+rVV10 was typically 35 to 45% narrower than by G₀W₀ in our tests."], "values": {"refractive_index_at_long_wavelengths": 1.88, "electronic_permittivity": 3.55, "refractive_index_at_589_nm": 1.97, "refractive_index_at_589_nm_by_polarisation": {"at 24° from b": 1.53, "at 28° from a": 2.03, "at 48° from c": 2.28}, "birefringence_at_long_wavelengths": 0.613, "birefringence_at_589_nm": 0.745, "abbe_number": 12, "onset_of_direct_absorption_at_1_per_μm_eV": 3.56, "onset_above_band_gap_eV": 0.06, "onset_of_direct_absorption_at_10_per_μm_eV": 3.79, "direct_absorption_at_589_nm_per_μm": 0, "efficiency_of_an_ideal_solar_cell_0.5_μm_thick_by_direct_absorption_percent": 1.0}, "structure": {"cell": {"a": 7.087, "b": 7.212, "c": 9.154, "alpha": 70.27, "beta": 81.67, "gamma": 75.22}, "sites": [["C", "2i", 0.0177, 0.1769, 0.0711], ["C", "2i", 0.0401, 0.5321, 0.6886], ["C", "2i", 0.0499, 0.9455, 0.7842], ["C", "2i", 0.0709, 0.3899, 0.8329], ["C", "2i", 0.0794, 0.6823, 0.0631], ["C", "2i", 0.1532, 0.3945, 0.3519], ["C", "2i", 0.2146, 0.1757, 0.0395], ["C", "2i", 0.2722, 0.6071, 0.1056], ["C", "2i", 0.2888, 0.9446, 0.2844], ["C", "2i", 0.3066, 0.4629, 0.2503], ["C", "2i", 0.3565, 0.0594, 0.1456], ["C", "2i", 0.4113, 0.8155, 0.4147], ["H", "2i", 0.159, 0.5858, 0.6112], ["H", "2i", 0.1832, 0.2801, 0.4637], ["H", "2i", 0.3566, 0.859, 0.5193], ["H", "2i", 0.3918, 0.6572, 0.027], ["H", "2i", 0.405, 0.6576, 0.4397], ["H", "2i", 0.4561, 0.3989, 0.2832], ["H", "2i", 0.4381, 0.1691, 0.6162], ["H", "2i", 0.5098, 0.0618, 0.1259], ["O", "2i", 0.097, 0.9404, 0.3178], ["O", "2i", 0.2166, 0.9629, 0.7387], ["O", "2i", 0.2508, 0.3025, 0.8961]], "relaxed_in": "r²SCAN+rVV10", "starting_structure": "a measured one from the Crystallography Open Database"}, "ground_state": {"method": "r²SCAN+rVV10", "program": "dft", "energy_above_hull_meV_per_atom": 227, "magnetic_order": "none"}, "notes_on_the_results": {"notes": ["Every transition is moved up by 0.67 eV, which makes the least direct gap 3.51 eV, as in HSE06. That is also its band gap, to within 0.02 eV.", "The transition across r²SCAN+rVV10's least direct gap, at the zone-boundary point k = (0.5, 0.5, 0.5), is forbidden or nearly so: its Kane energy 2|p|²/m is under 0.01 eV. The first transition at that point whose mean Kane energy is 1 eV or more lies 0.44 eV higher.", "Some polarisation reaches 1 per μm at 3.54 eV, and at 4.41 eV all of them do, a spread of 0.88 eV. The first polarisation lies at 52° from c and the last at 31° from c, 81° apart.", "Up to 11 eV, the mean ε₂, smoothed by 0.1 eV, has peaks of 6.2 at 4.0 eV, 5.0 at 4.7 eV, 2.7 at 5.9 eV and 2.4 at 7.3 eV."]}, "run_times": {"this_property": ["HSE06 single point with band energies (46 atoms, 24 k-points, bands at 4 k-points): 20 s on 32 vCPUs (AMD EPYC).", "r²SCAN+rVV10 single point with independent-particle optics (46 atoms, 48 k-points, 181 bands, k·p interpolation between the k-points): 37 s on 16 vCPUs (AMD EPYC).", "r²SCAN+rVV10 single point with independent-particle optics (46 atoms, 48 k-points, 1 k-point for the optics, 64 empty bands): 25 s on 16 vCPUs (AMD EPYC).", "Together these used 27 vCPU-minutes."]}}